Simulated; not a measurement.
{"series": "ZrO2 with n Ba on cation sites and n anion vacancies, in a cell of 32 formula units, as a (111) film at -2% strain", "what_changes": "the number n", "about": "These values are gathered from the members' own records, and the series may have further members that aren't given here. A pair of members is compared in the methods that have both. The methods disagree on it if two put it in opposite orders, each by more than any stated margin, and it's otherwise too close to tell if one is within that margin. Signs are counted likewise. A percentage is null where the mean size is within the margin. Agreement between methods doesn't show that they're right.", "quantities": [{"quantity": "the tetragonal (P4₂/nmc) phase's energy over that of the polar phase in the film's named orientation, in meV per formula unit"}, {"quantity": "the best-oriented polar phase's energy over that of the polar phase in the film's named orientation, in meV per formula unit"}, {"quantity": "the polar phase's gap, in eV", "methods_and_checks": ["DFT, from structures that the learned potential PET-MAD proposed. Each semilocal functional has its own relaxations, and any other method is a single point on those of r²SCAN+rVV10. A film is a bulk cell, strained from its own composition's stress-free polar phase. The gap counts a defect's level. The nearest checks against measurements follow. The HSE06 gap, against a film of Hf0.5Zr0.5O2: 6% too high on 1 value (mark 10%). This met our marks."], "agreement": {"margin": 0.03, "all methods": {"on_each_pair's_order": {"agree": 2, "disagree": 0, "too_close_to_tell": 1}}}}, {"quantity": "the barrier to uniform reversal across the cation planes, in meV per formula unit"}, {"quantity": "the barrier on the lowest free path found, in meV per formula unit"}, {"quantity": "the polarisation that reverses across the cation planes, in μC/cm²", "methods_and_checks": ["DFT, from structures that the learned potential PET-MAD proposed. Each semilocal functional has its own relaxations, and any other method is a single point on those of r²SCAN+rVV10. A film is a bulk cell, strained from its own composition's stress-free polar phase. The nearest checks against measurements follow, for r²SCAN+rVV10. The polarisation by the tetragonal route, against spontaneous ones inferred from Y-doped HfO2 films: 12% off on 3 values (mark 20%). This met our marks. That polarisation, against √3 times the remanent one of (111) HfO2 films with Ce, Y or Zr: 2.1 times as large on 5 values (mark 20%); the changes are 46% off; 2 of 2 go the right way. This missed our marks. A remanent value counts only the part of a film that is polar and switches."], "agreement": {"margin": 0.3, "all methods": {"on_each_pair's_order": {"agree": 3, "disagree": 0}}}}]}